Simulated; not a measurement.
{"title": "Co-reactant's ligand exchange, on α-cristobalite SiO₂(101) with 4.9 single silanols per nm²: first VO(OiPr)₃ binds at O–H and loses OiPr as iPrOH; and in this step H₂O replaces the grafted group's OiPr with OH, releasing iPrOH, helped by one H₂O from the gas, which passes the proton on", "sort": "co-reactant's ligand exchange", "process": "Steps of this sort occur in a co-reactant's half-cycle of atomic layer deposition. These molecules and this surface are one of many combinations that were calculated for comparison, and need not be a working process.", "equation": "O–VO(OiPr)₂* + H₂O + H₂O → O–VO(OH)(OiPr)* + iPrOH + H₂O", "notation": "A star marks what is bound to the surface. The atoms before a grafted atom count the surface's hydrogens that its ligands have taken, and it may be bonded to more. OiPr is isopropoxo. Energies from the gas include the helping molecule's own adsorption.", "surface": "α-cristobalite SiO₂(101) with 4.9 single silanols per nm², carrying the product of O–H* + VO(OiPr)₃ → O–VO(OiPr)₂* + iPrOH. Its V atom is bonded to one O of the face's own", "molecules": ["VO(OiPr)₃, triisopropoxooxovanadium", "H₂O, water", "iPrOH, isopropanol"], "series": [{"series": "on α-cristobalite SiO₂(101) with 4.9 single silanols per nm²: first VOL₃ binds at O–H and loses L as HL; and in this step H₂O replaces the grafted group's L with OH, releasing HL, helped by one H₂O from the gas, which passes the proton on", "what_changes": "the ligand L", "here": "OiPr"}, {"series": "on α-cristobalite SiO₂(101) with 4.9 single silanols per nm²: first VO(OiPr)₃ binds at O–H and loses OiPr as iPrOH; and in this step H₂O replaces the grafted group's OiPr with OH, releasing iPrOH, with or without a helper, whose own adsorption counts in energies from the gas", "what_changes": "the helping molecule", "here": "one H₂O from the gas, which passes the proton on"}], "method": {"slab": "The slab was cut from the bulk crystal, with two sheets of tetrahedra. Its lowest layers are held at the bulk's places, and their cut bonds are capped with H. Its top was annealed with the learned potential PET-MAD-S 1.6, and r²SCAN+rVV10 then chose among several forms. The cell has r²SCAN+rVV10's own lattice constants. For this record DFT relaxed all but the 40 held atoms of the slab's 135 (VSi₃₂C₆H₂₉O₆₇), in a periodic cell of 12.86 by 12.86 Å at 99° (1.63 nm²) that is 25 Å high.", "dft": "Plane-wave PAW DFT in our DFT code, with a cutoff of 540 eV (around which the plane waves fade out), the Γ point alone, Gaussian smearing of 0.01 eV and a dipole correction. Each gas is one molecule in a box, at the same cutoff. Structures were converged on r²SCAN+rVV10's own forces, to 0.03 eV/Å unless a doubt says otherwise, by our optimiser, in which a learned potential only chooses the next point. Each energy is then a single point with a search for lower electronic states, magnetic ones included. The values in HSE06-D3(BJ), rev-vdW-DF2, RPBE and ωB97M-V are such single points on r²SCAN+rVV10's structures, and not those methods' own minima or saddles. RPBE has no dispersion term, so can put a state that dispersion binds, as it does a large adsorbed molecule, far too high.", "search": "Paths were searched with the potential PET-MAD (PET-MAD-S 1.6, learned from r²SCAN without spin), with D3(BJ) added. From 2 choices of reacting atoms it relaxed 224 poses with the bonds half made, tried to climb from 32 of them to saddles, and drove the bonds from 20 other starts, and found 44 paths, repeats included. A second learned potential made 174 further searches for saddles and relaxed 200 poses of the adsorbed gas. The path that is given began as the second potential's proposal. 10 of the lowest paths were then tried in DFT. The record gives one that runs downhill from the gas if there is one, and otherwise the lowest, preferring those without side reactions. Each saddle has a negative curvature in DFT, and was followed down on both sides. A lower path, or another reaction altogether, may exist. Any barrier between the gas and the path's start wasn't searched for in DFT.", "clusters": "A value “on a cluster” is the slab's in ωB97M-V, plus the named method's less ωB97M-V's on C3H13O6V, which is cut from each structure around the reacting atoms, with H on its 2 cut bonds. A gas is its own cluster. Those runs are our DFT code's, all-electron and scalar-relativistic, with the functionals in x2c-TZVPPall with added diffuse functions, and with no counterpoise correction. CCSD(T) is on restricted Hartree–Fock orbitals, with a frozen core and frozen natural orbitals, in x2c-TZVPPall, and MP2 adds the step to x2c-QZVPPall with diffuse functions, without extrapolating. Whatever the cluster leaves out, such as most of a molecule's binding by dispersion, stays the hybrid's. As a test of the cut, the change from r²SCAN+rVV10 to ωB97M-V in the barrier differs by 0.05 eV between cluster and slab, or 7% of that value.", "zero_point_terms": "They are harmonic, from the vibrations of 13 atoms at and around the reacting bonds, with all the others held. Each is for r²SCAN+rVV10's own states, and needn't suit a method whose value is between others. None is given for a value whose free molecule isn't wholly among those atoms.", "warnings": "The optimiser's points go through the program's interface for dynamics, which can warn of a trajectory's energy whenever the search jumps to an unrelated structure. A real change of electronic state at a given structure shows against its single point, and is then listed as a doubt."}, "known_errors": ["This sort of step missed our check against measurements. Against 4 measured apparent activation energies, of silanes with silica's OH and of water with Al–CH₃, with zero-point terms added, r²SCAN+rVV10 was off by 0.27 eV on average (31% of their mean size), and too low in 2. On the same structures the error was 0.26 eV (30%) in HSE06-D3(BJ), 0.28 eV (33%) in rev-vdW-DF2, 0.48 eV (56%) in RPBE. Of 5 differences over 0.3 eV between those cases, r²SCAN+rVV10 had the right sign in 3, and was off by 0.45 eV (55%) on average. One reference was measured in supercritical CO₂, and one is our slope through two measured rates. No barrier of a metal precursor, or on a nitride, was checked. As a rough test of energies, one molecule's ligand exchanges in r²SCAN+rVV10 released this share of a whole cycle's measured heat, which includes the film's condensation: 72% for Al₂O₃.", "In 97 random steps of this kind, searched with one potential, a second search with twice the tries found a path more than 0.1 eV lower, or one with no barrier, in 16, where barriers averaged 0.9 eV. Three slower ones hadn't ended, and neither search can find a mechanism that wasn't among its routes.", "On our structures, mostly of non-metals, VASP's single points repeated 133 of r²SCAN+rVV10's barriers to 0.008 eV on average (1% of their mean size), and 159 reaction energies to 0.012 eV (1%). A finer k-mesh moved such values by under 0.01 eV on average (under 1%), and by 0.17 eV at most.", "Energies are electronic ones, extrapolated to no smearing, with no zero-point, thermal or entropy terms and no spin–orbit coupling. They hold for this slab and coverage, and the slab's size wasn't varied for this case."], "doubts": ["Some of these results are doubtful; see the notes after them."], "reacting_bonds": {"site_and_mechanism": "at the grafted V, with H₂O passing the proton on", "bonds_to_form": ["H137–O139", "H140–O117", "V112–O136"], "bonds_to_break": ["O139–H140", "O136–H137"], "bonds_free_to_break_or_stay": ["V112–O117"]}, "outcome": "One saddle was found on the path. The path's largest rise is from the adsorbed complex to the products apart.", "values": [{"quantity": "barrier", "definition": "The energy of the saddle less that of the adsorbed complex. The path itself starts 0.58 eV above the latter, and no barrier between those two was calculated.", "eV": {"r²SCAN+rVV10": 0.77, "CCSD(T) on a cluster": null, "HSE06-D3(BJ)": 0.97, "rev-vdW-DF2": 0.83, "RPBE": 1.37, "ωB97M-V": 0.95}, "agreement": "The slab's 4 methods with dispersion span 0.20 eV, or 26% of r²SCAN+rVV10's value.", "zero_point_term_to_add_eV": {"r²SCAN+rVV10": -0.09}}, {"quantity": "saddle's energy from the gas", "definition": "The energy of the saddle less that of the reactants apart. It's negative where the saddle lies below the gas's level.", "eV": {"r²SCAN+rVV10": -0.61, "CCSD(T) on a cluster": null, "HSE06-D3(BJ)": -0.35, "rev-vdW-DF2": -0.45, "RPBE": 0.67, "ωB97M-V": -0.31}, "agreement": "The slab's 4 methods with dispersion agree on the sign, and span 0.30 eV, or 49% of r²SCAN+rVV10's value. RPBE, without dispersion, has the opposite sign to r²SCAN+rVV10.", "zero_point_term_to_add_eV": {"r²SCAN+rVV10": 0.14}}, {"quantity": "reverse barrier", "definition": "The energy of the saddle less that of the path's end.", "eV": {"r²SCAN+rVV10": 0.29, "CCSD(T) on a cluster": null, "HSE06-D3(BJ)": 0.34, "rev-vdW-DF2": 0.24, "RPBE": 0.37, "ωB97M-V": 0.47}, "agreement": "The slab's 4 methods with dispersion span 0.23 eV, or 79% of r²SCAN+rVV10's value.", "zero_point_term_to_add_eV": {"r²SCAN+rVV10": -0.1}}, {"quantity": "largest rise", "definition": "Each method's own largest rise from one state to a later one, between the reactants and the products, among the states that it calculated. In r²SCAN+rVV10 it's from the adsorbed complex to the products apart.", "eV": {"r²SCAN+rVV10": 1.79, "CCSD(T) on a cluster": null, "HSE06-D3(BJ)": 1.73, "rev-vdW-DF2": 1.69, "RPBE": 1.37, "ωB97M-V": 1.67}, "agreement": "The slab's 4 methods with dispersion span 0.12 eV, or 7% of r²SCAN+rVV10's value."}, {"quantity": "adsorption energy", "definition": "The energy of the adsorbed complex less that of the reactants apart. It's negative where the gas binds, before it reacts. Only places near the reacting sites were searched.", "eV": {"r²SCAN+rVV10": -1.38, "CCSD(T) on a cluster": null, "HSE06-D3(BJ)": -1.32, "rev-vdW-DF2": -1.28, "RPBE": -0.7, "ωB97M-V": -1.26}, "agreement": "The slab's 4 methods with dispersion agree on the sign, and span 0.12 eV, or 9% of r²SCAN+rVV10's value. RPBE, without dispersion, has the same sign as r²SCAN+rVV10.", "zero_point_term_to_add_eV": {"r²SCAN+rVV10": 0.23}}, {"quantity": "reaction energy", "definition": "The energy of the products apart less that of the reactants apart. It's negative where the step releases energy. The surface after was relaxed from this path's end, and may not be in its lowest form.", "eV": {"r²SCAN+rVV10": 0.41, "CCSD(T) on a cluster": null, "HSE06-D3(BJ)": 0.41, "rev-vdW-DF2": 0.41, "RPBE": 0.06, "ωB97M-V": 0.41}, "agreement": "The slab's 4 methods with dispersion agree on the sign, and span 0.00 eV, or 0% of r²SCAN+rVV10's value. RPBE, without dispersion, has the same sign as r²SCAN+rVV10."}, {"quantity": "reaction energy to the lowest product found", "definition": "The same equation's energy, to the lowest product of a separate search over sites and conformers, which a learned potential proposed and DFT relaxed. No path to that product was calculated. This case's series take this value. Its route or site, before it relaxed: at the grafted V, with H₂O passing the proton on. In it V112 is bonded to O113, O117, O98 and O136; O136 is bonded to H138 and V112. It's the lower of the two in r²SCAN+rVV10, but in RPBE the product of the plain reaction energy lies lower.", "eV": {"r²SCAN+rVV10": 0.29, "HSE06-D3(BJ)": 0.28, "rev-vdW-DF2": 0.31, "RPBE": 0.1, "ωB97M-V": 0.33}, "agreement": "The slab's 4 methods with dispersion agree on the sign, and span 0.05 eV, or 17% of r²SCAN+rVV10's value. RPBE, without dispersion, has the same sign as r²SCAN+rVV10."}, {"quantity": "reaction energy before anything leaves", "definition": "The energy of the path's end less that of the reactants apart.", "eV": {"r²SCAN+rVV10": -0.9, "CCSD(T) on a cluster": null, "HSE06-D3(BJ)": -0.7, "rev-vdW-DF2": -0.69, "RPBE": 0.3, "ωB97M-V": -0.78}, "agreement": "The slab's 4 methods with dispersion agree on the sign, and span 0.21 eV, or 23% of r²SCAN+rVV10's value. RPBE, without dispersion, has the opposite sign to r²SCAN+rVV10.", "zero_point_term_to_add_eV": {"r²SCAN+rVV10": 0.24}}, {"quantity": "desorption energy of what leaves", "definition": "The energy of the products apart less that of the path's end. It includes the surface's relaxation afterwards, and no barrier to it was searched for.", "eV": {"r²SCAN+rVV10": 1.31, "CCSD(T) on a cluster": null, "HSE06-D3(BJ)": 1.11, "rev-vdW-DF2": 1.1, "RPBE": -0.24, "ωB97M-V": 1.18}, "agreement": "The slab's 4 methods with dispersion agree on the sign, and span 0.21 eV, or 16% of r²SCAN+rVV10's value. RPBE, without dispersion, has the opposite sign to r²SCAN+rVV10."}], "rate_constants": {"about": "log₁₀ of rates in s⁻¹ over one saddle at one site, by harmonic transition-state theory. Each takes its method's energies, and r²SCAN+rVV10's quantum vibrations of the atoms that the zero-point terms cover, with those under 50 cm⁻¹ raised to that. The spread is that of the methods with dispersion. It isn't the whole error, since tunnelling, other paths, anharmonic motion and the other atoms' entropy are left out. None is given where a barrier is too low for the theory, or from a molecule that the method binds by under 3kT. They haven't been checked against measurements, and aren't rates of growth or etching.", "tables": [{"of": "From the adsorbed complex over the saddle. The molecule can desorb instead, so this doesn't rank gases by how readily they react. The products lie above this saddle, so the whole step can be far slower.", "rates": [{"celsius": 100, "log10_per_second": {"r²SCAN+rVV10": 2.5, "HSE06-D3(BJ)": -0.2, "rev-vdW-DF2": 1.7, "RPBE": -5.7, "ωB97M-V": 0.0}, "spread_in_decades": 2.7}, {"celsius": 200, "log10_per_second": {"r²SCAN+rVV10": 4.3, "HSE06-D3(BJ)": 2.2, "rev-vdW-DF2": 3.7, "RPBE": -2.1, "ωB97M-V": 2.4}, "spread_in_decades": 2.1}, {"celsius": 300, "log10_per_second": {"r²SCAN+rVV10": 5.5, "HSE06-D3(BJ)": 3.8, "rev-vdW-DF2": 5.0, "RPBE": 0.2, "ωB97M-V": 3.9}, "spread_in_decades": 1.7}, {"celsius": 400, "log10_per_second": {"r²SCAN+rVV10": 6.3, "HSE06-D3(BJ)": 4.8, "rev-vdW-DF2": 5.9, "RPBE": 1.8, "ωB97M-V": 4.9}, "spread_in_decades": 1.5}]}, {"of": "Backwards from the path's end over the saddle. The molecule can desorb instead, so this doesn't rank gases by how readily they react.", "rates": [{"celsius": 100, "log10_per_second": {"r²SCAN+rVV10": 9.7, "HSE06-D3(BJ)": 8.9, "rev-vdW-DF2": 10.3, "RPBE": null, "ωB97M-V": 7.3}, "spread_in_decades": 3.0}, {"celsius": 200, "log10_per_second": {"r²SCAN+rVV10": 10.2, "HSE06-D3(BJ)": 9.5, "rev-vdW-DF2": 10.7, "RPBE": null, "ωB97M-V": 8.2}, "spread_in_decades": 2.5}, {"celsius": 300, "log10_per_second": {"r²SCAN+rVV10": 10.5, "HSE06-D3(BJ)": 9.9, "rev-vdW-DF2": 10.9, "RPBE": null, "ωB97M-V": 8.9}, "spread_in_decades": 2.0}, {"celsius": 400, "log10_per_second": {"r²SCAN+rVV10": 10.7, "HSE06-D3(BJ)": 10.2, "rev-vdW-DF2": 11.0, "RPBE": null, "ωB97M-V": 9.3}, "spread_in_decades": 1.7}]}]}, "notes": ["CCSD(T) on a cluster gave no energy for the surface before the step, the saddle, the path's end, the adsorbed complex and the surface after the step. Its T₁ diagnostic of 0.028 is too large for one reference to be trusted."], "states": {"about": "All of these are r²SCAN+rVV10's, unless a key names another method. An atom's number is its place in the cell, and a bonded neighbour is any atom within about 1.3 times the sum of the covalent radii, which at a saddle can be a mere contact. Energies count from the surface before the step, with any arriving gas far away. An imaginary wavenumber is from DFT's curvature along a direction that the optimiser's model gave, so its size is a lower limit. Stiff vibrations are the harmonic ones above 1300 cm⁻¹, of the atoms around the reacting bonds alone. A slab's gap and edges are those of the whole thin slab at its k-points, surface states and underside included, so they aren't the material's own. Where a molecule has no bound empty level, its LUMO is a state of its box. The dipole is the whole cell's, and is positive where its positive end is on top.", "in_order": [{"state": "the surface before the step", "is": "a minimum", "lengths_Å": {"V112–O117": 1.74}, "stiff_vibrations_per_cm": [1334, 2995], "bonded_neighbours_Å": {"V112": "O113 1.59, O117 1.74, O128 1.77, O98 1.77", "O117": "C115 1.44, V112 1.74"}, "bader_charges_e": {"V112": 2.26, "O117": -1.05}, "gap_eV": {"r²SCAN+rVV10": 4.04, "HSE06-D3(BJ)": 5.24}, "band_edges_from_the_vacuum_eV": {"r²SCAN+rVV10": {"highest_filled": -7.28, "lowest_empty": -3.24}, "HSE06-D3(BJ)": {"highest_filled": -8.05, "lowest_empty": -2.81}}, "dipole_e_Å": 0.4}, {"state": "the first arriving gas", "is": "a molecule of H₂O", "lengths_Å": {"O136–H137": 0.96}, "stiff_vibrations_per_cm": [1642, 3811, 3913], "bonded_neighbours_Å": {"O136": "H137 0.96, H138 0.96", "H137": "O136 0.96"}, "bader_charges_e": {"O136": -1.13, "H137": 0.57}, "homo_lumo_gap_eV": {"r²SCAN+rVV10": 7.22, "HSE06-D3(BJ)": 7.97}}, {"state": "the second arriving gas", "is": "a molecule of H₂O", "lengths_Å": {"O139–H140": 0.96}, "stiff_vibrations_per_cm": [1642, 3811, 3913], "bonded_neighbours_Å": {"O139": "H140 0.96, H141 0.96", "H140": "O139 0.96"}, "bader_charges_e": {"O139": -1.13, "H140": 0.57}, "homo_lumo_gap_eV": {"r²SCAN+rVV10": 7.22, "HSE06-D3(BJ)": 7.97}}, {"state": "the adsorbed complex", "is": "a minimum off the path, the lowest that was found with the gas whole, which may lie at another site", "energy_eV": -1.38, "lengths_Å": {"H137–O139": 1.87, "O139–H140": 0.97, "O136–H137": 0.98, "O136–H103": 1.73, "O136–H111": 1.78}, "bonded_neighbours_Å": {"H103": "O100 0.98", "H111": "O107 0.98", "O136": "H138 0.98, H137 0.98", "H137": "O136 0.98", "O139": "H140 0.97, H141 0.97", "H140": "O139 0.97"}, "bader_charges_e": {"H103": 0.65, "H111": 0.66, "O136": -1.25, "H137": 0.63, "O139": -1.21, "H140": 0.6, "sum over the atoms from the gas": 0.01}, "gap_eV": {"r²SCAN+rVV10": 4.06, "HSE06-D3(BJ)": 5.27}, "dipole_e_Å": 0.35}, {"state": "the path's start", "is": "a minimum", "energy_eV": -0.8, "lengths_Å": {"H137–O139": 1.85, "H140–O117": 1.65, "V112–O136": 2.13, "O139–H140": 1.0, "O136–H137": 0.97, "V112–O117": 1.86}}, {"state": "the saddle", "is": "a saddle", "energy_eV": -0.61, "lengths_Å": {"H137–O139": 1.41, "H140–O117": 1.11, "V112–O136": 2.03, "O139–H140": 1.31, "O136–H137": 1.06, "V112–O117": 2.01}, "angles_deg": {"H140–O139–H137": 76, "O136–H137–O139": 162, "O139–H140–O117": 166, "V112–O117–H140": 117, "H137–O136–V112": 117, "O117–V112–O136": 78}, "imaginary_wavenumber_per_cm": 306, "bonded_neighbours_Å": {"V112": "O113 1.57, O98 1.77, O128 1.81, O117 2.01, O136 2.03", "O117": "H140 1.11, C115 1.46, V112 2.01", "O136": "H138 0.98, H137 1.06, V112 2.03", "H137": "O136 1.06", "O139": "H141 0.96", "H140": "O117 1.11"}, "bader_charges_e": {"V112": 2.29, "O117": -1.17, "O136": -1.24, "H137": 0.65, "O139": -1.24, "H140": 0.65}, "gap_eV": {"r²SCAN+rVV10": 3.02, "HSE06-D3(BJ)": 4.25}, "dipole_e_Å": 0.45}, {"state": "the path's end", "is": "a minimum", "energy_eV": -0.9, "lengths_Å": {"H137–O139": 1.0, "H140–O117": 0.97, "V112–O136": 1.85, "O139–H140": 1.89, "O136–H137": 1.6, "V112–O117": 2.24}, "bonded_neighbours_Å": {"V112": "O113 1.58, O128 1.79, O98 1.79, O136 1.85, O117 2.24", "O117": "H140 0.97, C115 1.46, V112 2.24", "O136": "H138 0.98, V112 1.85", "H137": "O139 1.00", "O139": "H141 0.96, H137 1.00", "H140": "O117 0.97"}, "bader_charges_e": {"V112": 2.3, "O117": -1.16, "O136": -1.18, "H137": 0.64, "O139": -1.22, "H140": 0.62}, "gap_eV": {"r²SCAN+rVV10": 3.25, "HSE06-D3(BJ)": 4.58}, "dipole_e_Å": 0.46}, {"state": "the surface after the step", "is": "a minimum", "lengths_Å": {"V112–O136": 1.78}, "stiff_vibrations_per_cm": [3414], "bonded_neighbours_Å": {"V112": "O113 1.57, O128 1.76, O98 1.78, O136 1.78", "O136": "H138 0.98, V112 1.78"}, "bader_charges_e": {"V112": 2.26, "O136": -1.12}, "gap_eV": {"r²SCAN+rVV10": 4.24, "HSE06-D3(BJ)": 5.48}, "band_edges_from_the_vacuum_eV": {"r²SCAN+rVV10": {"highest_filled": -7.75, "lowest_empty": -3.51}, "HSE06-D3(BJ)": {"highest_filled": -8.52, "lowest_empty": -3.04}}, "dipole_e_Å": 0.1}, {"state": "the first leaving gas", "is": "a molecule of C₃H₈O", "lengths_Å": {"H140–O117": 0.96}, "stiff_vibrations_per_cm": [1340, 1391, 2952, 3810], "bonded_neighbours_Å": {"O117": "H140 0.96, C115 1.43", "H140": "O117 0.96"}, "bader_charges_e": {"O117": -1.11, "H140": 0.55}, "homo_lumo_gap_eV": {"r²SCAN+rVV10": 6.3, "HSE06-D3(BJ)": 6.89}}, {"state": "the second leaving gas", "is": "a molecule of H₂O", "lengths_Å": {"H137–O139": 0.96}, "stiff_vibrations_per_cm": [1642, 3811, 3913], "bonded_neighbours_Å": {"H137": "O139 0.96", "O139": "H141 0.96, H137 0.96"}, "bader_charges_e": {"H137": 0.57, "O139": -1.13}, "homo_lumo_gap_eV": {"r²SCAN+rVV10": 7.22, "HSE06-D3(BJ)": 7.97}}]}, "structures": {"about": "Positions in Å of the reacting groups and the atoms that hold them, with the vacuum along +z. The slab is periodic in its plane, so two bonded atoms may be printed a cell apart. The minima and saddles are r²SCAN+rVV10's.", "the path's start": "O98 1.44 11.13 13.88; V112 0.97 11.68 15.51; O113 1.63 10.73 16.58; C114 -1.20 9.61 17.41; C115 -1.23 9.71 15.90; C116 -0.47 8.60 15.21; O117 -0.76 11.01 15.47; H118 -1.75 10.45 17.86; H119 -1.67 8.68 17.73; H120 -0.18 9.63 17.78; H121 -2.27 9.67 15.56; H122 0.58 8.60 15.50; H123 -0.54 8.70 14.13; H124 -0.90 7.63 15.49; O128 2.23 13.04 15.57; O136 -0.18 13.37 16.13; H137 -1.15 13.26 16.16; H138 0.04 14.14 15.56; O139 -2.80 12.63 15.60; H140 -2.16 11.89 15.41; H141 -3.62 12.24 15.90", "the saddle": "O98 1.32 11.17 13.89; V112 0.98 11.76 15.52; O113 1.51 10.75 16.60; C114 -1.37 9.65 17.38; C115 -1.38 9.74 15.86; C116 -0.58 8.64 15.20; O117 -0.89 11.04 15.43; H118 -1.94 10.48 17.82; H119 -1.85 8.72 17.69; H120 -0.36 9.67 17.77; H121 -2.41 9.70 15.50; H122 0.47 8.66 15.51; H123 -0.63 8.73 14.12; H124 -0.99 7.67 15.48; O128 2.30 12.99 15.58; O136 -0.12 13.33 16.18; H137 -1.17 13.25 16.12; H138 0.16 14.13 15.70; O139 -2.46 12.84 15.72; H140 -1.72 11.78 15.53; H141 -3.13 12.75 16.40", "the path's end": "O98 1.31 11.19 13.89; V112 1.03 11.86 15.53; O113 1.40 10.86 16.70; C114 -1.44 9.56 17.32; C115 -1.38 9.54 15.81; C116 -0.45 8.50 15.25; O117 -0.95 10.84 15.30; H118 -2.09 10.36 17.68; H119 -1.85 8.61 17.69; H120 -0.45 9.70 17.75; H121 -2.39 9.38 15.40; H122 0.57 8.65 15.59; H123 -0.47 8.53 14.16; H124 -0.77 7.50 15.56; O128 2.41 12.99 15.56; O136 -0.17 13.18 16.02; H137 -1.77 13.15 16.18; H138 0.06 14.00 15.55; O139 -2.71 12.97 15.92; H140 -1.69 11.46 15.42; H141 -3.27 13.05 16.70"}, "notes_on_the_results": {"doubts": ["The path's start lies 0.58 eV above the adsorbed complex. No path up to it was converged, so a higher saddle may lie there. Or a much easier way may start from that complex."]}, "run_times": ["search for the lowest product with the learned potential PET-MAD and D3(BJ), 2 runs (141 to 147 atoms): 551 to 577 s each on 16 vCPUs (AMD EPYC, Intel Xeon).", "first guesses at the step's saddles with the learned potential PET-MAD and D3(BJ), 2 runs (141 to 147 atoms): 335 to 658 s each on 16 vCPUs (AMD EPYC, Intel Xeon).", "relaxations with a learned potential, and not DFT, 3 runs (126 to 141 atoms): 28 to 53 s each on one shared H100.", "checks of the proposed structures with the learned potential PET-MAD and D3(BJ), 3 runs (141 to 147 atoms): 73 to 2,317 s each on 8 vCPUs (AMD EPYC, Intel Xeon).", "r²SCAN+rVV10 relaxation in our DFT code, with the learned potential PET-MAD choosing the steps, 17 runs (112 to 141 atoms): 32 to 218 s each on 16 vCPUs (AMD EPYC, Intel Xeon).", "r²SCAN+rVV10 single point in our DFT code, with a search for lower electronic states, 20 runs (112 to 141 atoms): 43 to 218 s each on 16 vCPUs (AMD EPYC, AMD EPYC 9755, AMD EPYC 9R45, Intel Xeon, Intel Xeon 6975P-C).", "r²SCAN+rVV10 relaxation of a molecule in our DFT code, with the learned potential PET-MAD choosing the steps (35 atoms): 56 s on 16 vCPUs (Intel Xeon).", "r²SCAN+rVV10 single point of a molecule in our DFT code, with a search for lower electronic states (35 atoms): 51 s on 16 vCPUs (AMD EPYC).", "search for the step's paths with the learned potential PET-MAD and D3(BJ) (141 atoms): 5,418 s on 16 vCPUs (AMD EPYC).", "searches for saddles and their ends with a learned potential, and not DFT, 3 runs (141 atoms): 15 to 129 s each on one shared H100.", "turning groups about their bonds, with no energies: 2 s on 4 vCPUs (Intel Xeon).", "r²SCAN+rVV10 relaxation of a molecule in our DFT code, with the learned potential PET-MAD choosing the steps, 4 runs (3 to 12 atoms): 12 to 33 s each on 8 vCPUs (AMD EPYC, Intel Xeon).", "r²SCAN+rVV10 single point of a molecule in our DFT code, with a search for lower electronic states, 4 runs (3 to 12 atoms): 15 to 36 s each on 8 vCPUs (AMD EPYC, AMD EPYC 9755).", "r²SCAN+rVV10 search for saddles and their ends in our DFT code, with the learned potential PET-MAD choosing the steps (141 atoms): 1,712 s on 16 vCPUs (AMD EPYC).", "rev-vdW-DF2 single point in our DFT code, with a search for lower electronic states, 2 runs (126 to 135 atoms): 56 to 57 s each on 16 vCPUs (Intel Xeon, Intel Xeon 6975P-C).", "RPBE single point in our DFT code, with a search for lower electronic states, 2 runs (126 to 135 atoms): 43 to 118 s each on 16 vCPUs (AMD EPYC, Intel Xeon).", "HSE06-D3(BJ) single point in our DFT code, with a search for lower electronic states, 2 runs (126 to 135 atoms): 15 to 16 s each on one H100.", "ωB97M-V single point in our DFT code, with a search for lower electronic states, 2 runs (126 to 135 atoms): 43 to 44 s each on one H100.", "rev-vdW-DF2 single point of a molecule in our DFT code, with a search for lower electronic states, 3 runs (3 to 12 atoms): 11 to 26 s each on 8 vCPUs (AMD EPYC).", "RPBE single point of a molecule in our DFT code, with a search for lower electronic states, 3 runs (3 to 12 atoms): 6 to 18 s each on 8 vCPUs (AMD EPYC).", "HSE06-D3(BJ) single point of a molecule in our DFT code, with a search for lower electronic states, 3 runs (3 to 12 atoms): 12 to 51 s each on 8 vCPUs (AMD EPYC, Intel Xeon).", "ωB97M-V single point of a molecule in our DFT code, with a search for lower electronic states, 3 runs (3 to 12 atoms): 34 to 124 s each on 8 vCPUs (AMD EPYC, Intel Xeon).", "rev-vdW-DF2 single points on 4 structures in our DFT code, with a search for lower electronic states (141 atoms): 196 s on 16 vCPUs (AMD EPYC).", "RPBE single points on 4 structures in our DFT code, with a search for lower electronic states (141 atoms): 191 s on 16 vCPUs (AMD EPYC 9755).", "HSE06-D3(BJ) single points on 4 structures in our DFT code, with a search for lower electronic states (141 atoms): 61 s on one H100.", "ωB97M-V single points on 4 structures in our DFT code, with a search for lower electronic states (141 atoms): 203 s on one H100.", "r²SCAN+rVV10 force constants by finite differences in our DFT code, 5 runs (126 to 141 atoms): 390 to 1,170 s each on 16 vCPUs (AMD EPYC, AMD EPYC 9755, Intel Xeon, Intel Xeon 6975P-C).", "r²SCAN+rVV10 force constants by finite differences in our DFT code, 3 runs (3 to 12 atoms): 35 to 106 s each on 8 vCPUs (AMD EPYC).", "single points of a molecule or a capped cluster in HSE06-D3(BJ), ωB97M-V, r²SCAN+rVV10, in a triple-zeta basis, in our DFT code, 8 runs (3 to 23 atoms): 3 to 32 s each on 8 vCPUs (AMD EPYC, AMD EPYC 9755).", "CCSD(T) of a molecule or a capped cluster in a triple-zeta basis, with MP2 in a quadruple-zeta one, in our DFT code (17 atoms): 78 s on 16 vCPUs (Intel Xeon 6975P-C).", "CCSD(T) of a molecule or a capped cluster in a triple-zeta basis, with MP2 in a quadruple-zeta one, in our DFT code, 4 runs (3 to 12 atoms): 3 to 46 s each on 8 vCPUs (AMD EPYC, AMD EPYC 9755).", "CCSD(T) of a molecule or a capped cluster in a triple-zeta basis, with MP2 in a quadruple-zeta one, in our DFT code, 3 runs (23 atoms): 89 to 200 s each on 32 vCPUs (AMD EPYC, Intel Xeon)."]}